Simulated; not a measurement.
{"formula": "Y3Mg3RhIr2", "space_group": "P-62m", "property": "plasma frequency and Fermi velocity", "method": {"name": "r²SCAN", "program": "The DFT code and BoltzTraP2 26.3.1", "known_error": "In our tests on 28 metals, its plasma frequencies missed the measured ones by 13% in the median and were mostly too high, most of all in the magnets Fe and FeSn, at 1.7 and 2.6 times the measured."}, "notes": ["BoltzTraP2 interpolated the bands from 108 irreducible k-points. The sums over the Fermi surface are at 300 K, without spin–orbit coupling. The plasma frequency is Drude's, unscreened. All electrons are taken to have one mean free path λ, which isn't calculated. Correlations that make electrons heavier are left out."], "structure": {"cell": {"a": 7.249, "c": 4.046}, "sites": [["Y", "3f", 0.4129, 0, 0], ["Mg", "3g", 0.7566, 0, 0.5], ["Rh", "1a", 0, 0, 0], ["Ir", "2d", "1/3", "2/3", 0.5]], "relaxed_in": "r²SCAN", "starting_structure": "a calculated one from the Open Quantum Materials Database"}, "values": {"plasma_frequency_eV": 3.28, "rms_fermi_velocity_1e5_m_per_s": 4.26, "resistivity_times_mean_free_path_1e-16_ohm_m2": 21.1, "lowest_plasma_frequency_eV": 3.23, "highest_plasma_frequency_eV": 3.37, "resistivity_times_mean_free_path_along_best_axis_1e-16_ohm_m2": 20.5, "resistivity_times_mean_free_path_along_worst_axis_1e-16_ohm_m2": 21.4}, "ground_state": {"method": "r²SCAN", "program": "dft", "energy_above_hull_meV_per_atom": 3, "magnetic_order": "none"}, "notes_on_the_results": {"notes": ["The plasma frequency is 3.23 eV in the ab plane and 3.37 along c, with a root mean square of 3.28. On their own k-mesh, these sums have 0.46 states per eV and atom at the Fermi level.", "The resistivity times λ is 21.4 × 10⁻¹⁶ Ω m² in the ab plane and 20.5 along c, with a harmonic mean of 21.1."]}, "run_times": {"this_property": ["r²SCAN single point with band energies, 2 runs (9 atoms, 360 k-points): 28 s (bands at 56 k-points) and 38 s (bands at 108 k-points) on 4 vCPUs (AMD EPYC).", "r²SCAN single point with band energies (9 atoms, 360 k-points, bands at 320 k-points): 18 s on 16 vCPUs (AMD EPYC).", "BoltzTraP2, band interpolation and Boltzmann transport, 2 runs (9 atoms, 5 bands): 3 s (56 irreducible k-points) and 4 s (108 irreducible k-points) on 4 vCPUs (Intel Xeon).", "Together these used 9.7 vCPU-minutes."]}}